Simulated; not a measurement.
{"material": "amorphous SiO₂/largely crystalline HfO₂ with an oxide layer of 75% Al and 25% Sc", "family": "dipole layers between amorphous silica and largely crystalline hafnia", "design": {"dopant": "Sc", "codopant": "Al", "share": 75}, "added_cations_1e14_per_cm2": {"Al": 5.44, "Sc": 1.81}, "method": "Learned potentials made this structure. NEP89 quenched the two films, and PET-MAD relaxed them, and then, with every mass set to 25 u, melted the middle of the stack at 5000 K, held it at 3200 K for 4.5 ps, cooled it to 1400 K in 9 ps and then to 100 K, and relaxed it. r²SCAN at 500 eV (PAW, Γ point, dipole correction) then relaxed it for up to 12 steps, towards 0.12 eV/Å. Atoms tagged 0 stayed where the potentials put them, and those tagged 2 moved as one body. The undoped stacks' and crystalline oxides' values were calculated beforehand in the DFT code, with the same PAW files. A threshold shift is the vacuum step of a blank, which is the same stack with a layer of HfO₂, less this stack's.", "check_against_measurements": "This method missed its check: for six elements, differences between mean shifts were 0.32 V off, where 0.25 was allowed and predicting no change gives 0.44. That supports a large change's direction, and not its size. The other quantities are unchecked. Measured with Al alone, in other stacks: +40 mV for each 10¹⁴/cm² (Suarez-Segovia et al., IEEE Electron Device Letters), and +0.12 V for 0.56 nm of its oxide (Zheng et al., IEEE Transactions on Electron Devices, 2022). Measured with Sc alone, in other stacks: −0.05 V for a whole film of its oxide, with fixed charge taken out (Adachi et al., ECS Transactions 11(4), 157, 2007).", "limits": "There is no silicon channel, gate metal or fixed charge, and the layer was put at the interface by hand. The potentials have no explicit long-range electrostatics. PET-MAD's energies favour large dipoles more than r²SCAN's do, so it probably exaggerates differences between layers. The slab's free faces can set its gap. The melt's height is fixed by an assumed volume for each oxide, which the added thickness mostly repeats.", "note": "This is one small glass. Its step scatters from glass to glass by 0.6 to 1.2 V, depending on the layer, so only the mean of many is a prediction. A state's shares are as the DFT code divides it among the atoms, and another division would give other shares.", "zero_of_the_shifts": "The blank only adds HfO₂ to HfO₂, which should shift nothing, yet its vacuum step lies 0.26 ± 0.05 V from that of the stack with no layer, for an unknown cause. So the zero of these shifts is unsure by about that much, and those from the blank were mostly more negative than the measured ones.", "threshold_shift_of_all_cells_V": {"mean": 0.098, "standard_error": 0.076, "cells": 128, "mean_from_the_stack_with_no_layer": 0.363}, "r2SCAN": {"vacuum_step_hafnia_less_silica_eV": -2.73, "slab_gap_eV": 3.634, "highest_filled_state_shares": {"O": 0.95, "Si": 0.04, "Hf": 0.0, "Al": 0.0, "Sc": 0.01}, "lowest_empty_state_shares": {"O": 0.39, "Si": 0.0, "Hf": 0.61, "Al": 0.0, "Sc": 0.0}, "threshold_shift_V": 1.159, "largest_force_left_eV_per_angstrom": 0.295, "dopants": {"Al": {"effective_coordination_number": 3.86, "oxygen_bond_angstrom": 1.783, "share_of_its_oxygens_on_Si": 0.52, "share_of_its_oxygens_on_Hf": 0.43}, "Sc": {"effective_coordination_number": 3.72, "oxygen_bond_angstrom": 2.012, "share_of_its_oxygens_on_Si": 0.5, "share_of_its_oxygens_on_Hf": 0.25}}, "Si_O_Si_bridges": 40, "oxygens_on_one_Si": 16, "O_O_bonds": 0}, "structure_from_the_learned_potentials": {"cell_angstrom": [10.5, 10.5, 29.0], "elements": "O Si Si O O Si Si O O Si O O O O O O Si Si O O O O O Si O O O O O Si O O Si Si Si O O O O O Si O Si O O Si O Si O O O O O O Si Si Si O Si O Si O O O O O Si Si Si O O O O O O O Hf O O Hf Hf O Hf O Hf O O Hf O O O Hf O O Hf O Hf O O Hf O O O O Hf O O O Hf Hf O O O Hf O Hf O Hf O O O Hf O Hf O Hf O O O Hf O O Hf O O Hf O Hf O O O Hf O O O O Al O O O Al Al Al O O Al Sc Al O O Sc O O O", "tags": "01110110100100100000110011110000010110001101001101000110001101001101100012212112121121211212222111121122221221122221211121122112121112212211212211111111111111111111", "positions_angstrom": [[3.617, 1.126, 7.603], [10.237, 3.026, 16.025], [8.896, 0.045, 10.168], [9.86, 1.393, 10.406], [2.63, 7.328, 5.776], [4.236, 5.308, 14.863], [3.446, 1.145, 11.55], [6.095, 4.151, 6.014], [2.923, 4.852, 13.925], [1.507, 3.139, 6.399], [9.418, 0.23, 6.23], [2.01, 8.207, 10.286], [2.141, 4.634, 6.16], [0.182, 6.115, 6.222], [6.009, 2.919, 10.407], [10.441, 2.784, 6.067], [6.279, 2.517, 6.204], [1.749, 6.162, 6.552], [7.219, 9.412, 7.082], [8.988, 1.961, 8.153], [2.658, 10.269, 11.817], [8.824, 3.707, 16.381], [2.459, 2.173, 5.502], [8.832, 9.543, 7.183], [7.175, 5.029, 13.775], [4.391, 8.28, 11.331], [7.438, 0.713, 10.535], [2.293, 8.042, 13.005], [9.32, 8.074, 6.787], [2.61, 7.685, 8.872], [4.846, 8.746, 6.543], [6.202, 2.205, 7.803], [6.778, 5.261, 7.004], [8.787, 8.782, 12.701], [9.443, 6.507, 7.158], [9.448, 5.86, 11.3], [6.794, 2.295, 12.806], [1.699, 2.822, 7.994], [9.465, 6.393, 8.79], [7.808, 2.2, 5.752], [1.029, 8.213, 14.05], [6.102, 6.337, 10.841], [3.26, 8.761, 6.32], [7.72, 7.518, 12.999], [5.09, 1.649, 5.487], [9.194, 1.832, 6.528], [3.192, 2.173, 12.756], [2.835, 8.685, 11.622], [9.324, 9.931, 8.682], [0.16, 3.967, 9.469], [3.969, 6.852, 9.186], [2.619, 8.9, 7.798], [6.53, 4.688, 8.504], [9.011, 9.267, 11.159], [6.394, 1.662, 11.364], [3.077, 2.262, 8.63], [6.088, 8.315, 7.449], [6.265, 6.781, 6.959], [9.581, 5.158, 9.887], [10.126, 1.616, 15.287], [3.602, 1.123, 5.972], [2.896, 1.688, 10.12], [8.343, 5.433, 6.659], [1.749, 6.509, 8.16], [8.296, 10.067, 13.532], [8.441, 3.873, 10.04], [5.746, 3.326, 8.881], [9.536, 2.723, 9.509], [5.164, 7.421, 10.162], [5.972, 8.356, 9.082], [3.092, 10.142, 5.47], [4.138, 3.494, 8.73], [2.886, 2.52, 15.792], [0.282, 7.92, 21.507], [0.33, 9.672, 23.462], [0.988, 0.184, 17.438], [1.696, 9.67, 21.987], [3.255, 5.563, 16.154], [6.47, 0.727, 17.752], [6.945, 2.663, 22.005], [0.477, 7.944, 19.416], [5.534, 0.918, 21.517], [7.57, 2.685, 17.592], [3.81, 9.38, 16.176], [9.537, 4.414, 23.097], [1.071, 6.944, 15.029], [8.389, 9.668, 23.527], [0.175, 4.478, 19.254], [1.522, 6.145, 19.905], [8.056, 4.413, 21.719], [6.498, 4.439, 17.688], [6.945, 6.164, 22.005], [3.132, 9.668, 23.521], [8.391, 6.167, 23.527], [1.696, 2.669, 21.984], [6.683, 9.733, 19.907], [5.603, 7.833, 19.349], [4.288, 9.426, 19.181], [9.617, 9.461, 19.294], [6.948, 9.665, 22.001], [1.548, 9.781, 19.842], [4.286, 6.25, 19.76], [5.575, 2.663, 23.478], [5.53, 4.413, 21.519], [1.695, 6.17, 21.987], [2.811, 7.92, 21.703], [8.79, 4.102, 18.871], [8.06, 7.915, 21.714], [9.535, 7.916, 23.097], [5.485, 4.523, 19.448], [6.831, 6.085, 19.816], [5.531, 7.909, 21.518], [8.39, 2.663, 23.53], [9.537, 0.917, 23.096], [5.576, 6.162, 23.478], [2.815, 9.752, 17.778], [0.28, 4.419, 21.505], [5.278, 0.754, 19.381], [8.832, 1.31, 18.648], [7.947, 6.442, 16.016], [0.332, 2.669, 23.463], [2.47, 2.834, 17.634], [6.284, 2.614, 19.691], [4.278, 4.417, 23.099], [5.574, 9.666, 23.468], [3.01, 6.13, 18.207], [1.498, 4.813, 17.756], [2.814, 0.918, 21.701], [8.842, 10.014, 16.386], [4.278, 7.916, 23.099], [3.819, 4.08, 18.469], [7.29, 7.942, 18.166], [0.208, 0.898, 19.24], [2.809, 4.422, 21.703], [0.331, 6.167, 23.464], [8.002, 9.842, 18.213], [0.284, 0.923, 21.505], [4.28, 0.916, 23.098], [1.941, 7.89, 17.99], [1.278, 2.662, 19.807], [8.062, 0.916, 21.71], [8.007, 5.949, 17.854], [3.133, 2.669, 23.514], [3.133, 6.17, 23.518], [1.012, 9.554, 14.931], [0.64, 4.038, 15.188], [4.979, 8.118, 15.962], [4.976, 3.853, 14.654], [3.505, 1.227, 18.411], [4.751, 7.263, 17.523], [7.082, 6.843, 14.572], [0.003, 0.044, 15.886], [3.309, 3.032, 14.191], [6.471, 8.702, 15.276], [0.376, 2.68, 17.564], [6.713, 3.338, 14.235], [7.333, 0.059, 15.075], [1.659, 5.385, 15.18], [9.79, 6.482, 18.685], [6.988, 2.143, 15.571], [7.588, 5.696, 11.903], [5.164, 6.631, 14.774], [5.032, 0.788, 11.514], [10.191, 8.175, 13.162]]}, "structure_after_r2SCAN": {"cell_angstrom": [10.5, 10.5, 29.0], "elements": "O Si Si O O Si Si O O Si O O O O O O Si Si O O O O O Si O O O O O Si O O Si Si Si O O O O O Si O Si O O Si O Si O O O O O O Si Si Si O Si O Si O O O O O Si Si Si O O O O O O O Hf O O Hf Hf O Hf O Hf O O Hf O O O Hf O O Hf O Hf O O Hf O O O O Hf O O O Hf Hf O O O Hf O Hf O Hf O O O Hf O Hf O Hf O O O Hf O O Hf O O Hf O Hf O O O Hf O O O O Al O O O Al Al Al O O Al Sc Al O O Sc O O O", "tags": "01110110100100100000110011110000010110001101001101000110001101001101100012212112121121211212222111121122221221122221211121122112121112212211212211111111111111111111", "positions_angstrom": [[3.617, 1.126, 7.603], [10.345, 3.085, 15.741], [8.94, 0.026, 10.153], [9.83, 1.418, 10.422], [2.63, 7.328, 5.776], [4.344, 5.331, 14.554], [3.432, 1.071, 11.475], [6.095, 4.151, 6.014], [2.967, 4.9, 13.75], [1.507, 3.139, 6.399], [9.418, 0.23, 6.23], [2.021, 8.177, 10.298], [2.141, 4.634, 6.16], [0.182, 6.115, 6.222], [6.072, 2.877, 10.39], [10.441, 2.784, 6.067], [6.279, 2.517, 6.204], [1.749, 6.162, 6.552], [7.219, 9.412, 7.082], [8.988, 1.961, 8.153], [2.669, 10.205, 11.826], [8.951, 3.783, 16.176], [2.459, 2.173, 5.502], [8.832, 9.543, 7.183], [7.276, 4.944, 13.561], [4.438, 8.252, 11.33], [7.439, 0.59, 10.492], [2.4, 7.935, 12.997], [9.32, 8.074, 6.787], [2.61, 7.685, 8.872], [4.846, 8.746, 6.543], [6.202, 2.205, 7.803], [6.778, 5.261, 7.004], [8.934, 8.694, 12.578], [9.443, 6.507, 7.158], [9.59, 5.852, 11.288], [6.828, 2.094, 12.751], [1.699, 2.822, 7.994], [9.465, 6.393, 8.79], [7.808, 2.2, 5.752], [1.143, 8.114, 14.034], [6.106, 6.28, 10.798], [3.26, 8.761, 6.32], [7.838, 7.462, 12.777], [5.09, 1.649, 5.487], [9.194, 1.832, 6.528], [3.194, 2.147, 12.622], [2.88, 8.625, 11.617], [9.324, 9.931, 8.682], [0.184, 3.941, 9.433], [3.969, 6.852, 9.186], [2.619, 8.9, 7.798], [6.53, 4.688, 8.504], [9.192, 9.221, 11.071], [6.395, 1.552, 11.282], [3.077, 2.262, 8.63], [6.088, 8.315, 7.449], [6.265, 6.781, 6.959], [9.687, 5.171, 9.866], [10.168, 1.628, 15.114], [3.602, 1.123, 5.972], [2.846, 1.621, 10.075], [8.343, 5.433, 6.659], [1.749, 6.509, 8.16], [8.442, 10.018, 13.357], [8.473, 3.93, 10.066], [5.746, 3.326, 8.881], [9.528, 2.733, 9.503], [5.182, 7.395, 10.144], [5.972, 8.356, 9.082], [3.092, 10.142, 5.47], [4.138, 3.494, 8.73], [2.977, 2.524, 15.558], [0.463, 7.825, 21.185], [0.512, 9.576, 23.14], [1.215, 0.317, 17.19], [1.878, 9.574, 21.665], [3.512, 5.582, 15.922], [6.66, 0.612, 17.441], [7.126, 2.568, 21.684], [0.656, 7.833, 19.088], [5.715, 0.822, 21.195], [7.738, 2.612, 17.363], [3.959, 9.344, 15.88], [9.718, 4.319, 22.776], [1.179, 6.893, 15.063], [8.57, 9.572, 23.206], [0.334, 4.404, 18.855], [1.705, 6.035, 19.571], [8.238, 4.318, 21.397], [6.64, 4.378, 17.403], [7.126, 6.069, 21.683], [3.313, 9.572, 23.2], [8.572, 6.072, 23.205], [1.877, 2.574, 21.663], [6.876, 9.636, 19.601], [5.807, 7.759, 19.034], [4.471, 9.353, 18.866], [9.82, 9.356, 18.948], [7.13, 9.57, 21.679], [1.72, 9.694, 19.544], [4.48, 6.19, 19.463], [5.756, 2.568, 23.156], [5.711, 4.317, 21.197], [1.876, 6.074, 21.665], [2.992, 7.825, 21.381], [8.945, 4.012, 18.66], [8.241, 7.82, 21.392], [9.716, 7.821, 22.775], [5.627, 4.448, 19.135], [7.002, 5.99, 19.518], [5.712, 7.813, 21.197], [8.571, 2.568, 23.209], [9.718, 0.821, 22.774], [5.757, 6.066, 23.156], [2.988, 9.719, 17.477], [0.461, 4.323, 21.184], [5.477, 0.654, 19.058], [9.013, 1.216, 18.369], [8.095, 6.408, 15.714], [0.514, 2.574, 23.141], [2.615, 2.722, 17.4], [6.465, 2.529, 19.362], [4.459, 4.322, 22.778], [5.756, 9.57, 23.146], [3.217, 6.108, 17.901], [1.648, 4.894, 17.252], [2.995, 0.822, 21.379], [9.029, 9.968, 16.11], [4.46, 7.821, 22.778], [3.904, 4.034, 18.218], [7.504, 7.837, 17.884], [0.358, 0.796, 18.999], [2.991, 4.326, 21.382], [0.512, 6.072, 23.142], [8.189, 9.732, 17.883], [0.466, 0.828, 21.184], [4.461, 0.821, 22.776], [2.136, 7.857, 17.718], [1.475, 2.571, 19.484], [8.243, 0.82, 21.389], [8.182, 5.842, 17.508], [3.314, 2.573, 23.192], [3.314, 6.075, 23.197], [1.192, 9.501, 14.858], [0.716, 4.013, 14.793], [5.128, 8.094, 15.656], [5.042, 3.85, 14.371], [3.738, 1.161, 18.1], [4.947, 7.245, 17.231], [7.203, 6.795, 14.299], [0.154, 0.076, 15.662], [3.316, 3.111, 13.966], [6.639, 8.695, 15.068], [0.512, 2.805, 17.286], [6.764, 3.292, 14.047], [7.44, 0.063, 14.826], [1.745, 5.307, 15.257], [9.982, 6.37, 18.334], [7.123, 2.164, 15.407], [7.671, 5.557, 11.69], [5.303, 6.64, 14.458], [5.014, 0.717, 11.385], [10.298, 8.107, 13.158]]}, "run_times": ["melt and quench of 2 cells with the learned potential PET-MAD, 64 runs (164 atoms): 2,439 to 7,395 s each on 4 vCPUs (AMD EPYC, Intel Xeon).", "r²SCAN relaxation, 128 runs (164 atoms): 96 to 941 s each on 16 vCPUs (AMD EPYC, Intel Xeon).", "HSE06 single point, 4 runs (164 atoms): 360 to 808 s each on 16 vCPUs (AMD EPYC, Intel Xeon)."]}